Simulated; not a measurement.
{"formula": "CaTa4O8", "space_group": "Cm", "property": "relaxed structure and formation energy", "method": {"name": "r²SCAN", "program": "dft", "known_error": "On oxides and halides in our tests, it missed measured formation enthalpies by 0.07 eV per atom and volumes by 1% on average. Its competing phases and elements may have used any of our builds. Put on one zero, their energies agreed within 0.13 meV per atom in nine of ten, but about one magnetic run in fifty ended in another state."}, "notes": ["A learned potential took the relaxation's first steps, and DFT finished it. No distortion of lower symmetry was looked for, except any that an order of spins or orbitals brings, so the crystal may be unstable against one.", "The values with spin–orbit coupling rest on a further run, with no atom moved. All the others leave it out.", "The hull is built from a list of measured and predicted phases of these elements, in the same method. Most of those were relaxed by a learned potential and then loosely by DFT, which in a few left the potential's cell as it was.", "In our tests the cohesive energies of 22 transition metals missed by 0.4 eV per atom on average, and a compound carries its elements' errors in proportion.", "The states at the Fermi level are averaged over about 0.1 eV.", "A label such as Ca1 counts that element's sites, in the structure's order.", "The formation energy is relative to fcc Ca, bcc Ta and O₂ molecules.", "Our list of phases has no other structure of this formula, so none was compared."], "values": {"formation_energy_eV_per_atom": -2.967, "energy_above_hull_meV_per_atom": 0, "cohesive_energy_eV_per_atom": 7.32, "band_gap_eV": 0.0, "states_at_fermi_level_per_eV_per_atom": 0.12, "unenhanced_sommerfeld_coefficient_mJ_per_K2_per_mol_of_atoms": 0.28, "density_g_per_cm3": 9.35, "volume_Å3_per_atom": 12.18, "magnetic_order": "none", "formation_energy_with_spin_orbit_eV_per_atom": -2.963, "band_gap_with_spin_orbit_eV": 0.0, "states_at_fermi_level_with_spin_orbit_per_eV_per_atom": 0.12, "dimensions_of_bonding": 3, "is_polar": true, "nearest_neighbours_Å": {"Ta–O": 1.95, "Ca–O": 2.25}, "neighbours": {"Ca1, Ca2 and Ca3": "8 O at 2.25 to 2.58 Å", "Ta1, Ta2, Ta3 and Ta4": "4 O at 2.01 to 2.05 Å and 5 Ta (1 at 2.60 and 4 at 3.02 to 3.07 Å)", "Ta5, Ta6, Ta7 and Ta8": "6 O at 1.95 to 2.19 Å and 2 Ta at 3.02 to 3.07 Å [TaO₆ octahedron, uneven bonds, angles 72 to 130°]", "O1 and O12": "3 Ta at 1.99 to 2.14 Å", "O2, O5, O6, O7, O8 and O11": "3 Ta at 2.01 to 2.19 Å and 1 Ca at 2.53 to 2.58 Å", "O3": "2 Ta at 1.99 and 2.02 Å (108° apart) and 2 Ca at 2.35 and 2.40 Å", "O4": "2 Ta at 1.95 and 1.98 Å (111° apart) and 1 Ca at 2.25 Å", "O9": "2 Ta at 1.97 and 2.01 Å (150° apart) and 1 Ca at 2.31 Å", "O10": "2 Ta at 2.03 and 2.06 Å (145° apart) and 2 Ca at 2.34 and 2.48 Å"}, "shortest_distances_of_other_pairs_Å": {"Ca–Ca": 3.27, "Ca–Ta": 3.35}, "lowest_mixture_of_other_formulas": [{"formula": "CaTa4O11", "space_group": "P6_322", "share_of_atoms": 0.492, "formation_energy_eV_per_atom": -3.216, "structure_is_from": "the Materials Project"}, {"formula": "CaTa2O6", "space_group": "Pnma", "share_of_atoms": 0.415, "formation_energy_eV_per_atom": -3.29, "structure_is_from": "the Materials Project"}, {"formula": "Ta", "space_group": "P-42_1m", "share_of_atoms": 0.092, "formation_energy_eV_per_atom": -0.01, "lies_below_the_elements_reference": true, "structure_is_from": "the Materials Project"}], "energy_above_that_mixture_meV_per_atom": -16}, "structure": {"cell": {"a": 9.642, "b": 10.263, "c": 9.637, "beta": 95}, "sites": [["Ca", "2a", 0, 0, 0], ["Ca", "2a", 0.2529, 0, 0.2491], ["Ca", "2a", 0.5284, 0, 0.5253], ["Ta", "2a", 0.0267, 0, 0.527], ["Ta", "2a", 0.2274, 0, 0.7263], ["Ta", "2a", 0.53, 0, 0.0254], ["Ta", "2a", 0.729, 0, 0.226], ["Ta", "4b", 0.0139, 0.2158, 0.7412], ["Ta", "4b", 0.0173, 0.2827, 0.2415], ["Ta", "4b", 0.2417, 0.2833, 0.0099], ["Ta", "4b", 0.2451, 0.2166, 0.5171], ["O", "4b", 0.0808, 0.3595, 0.8939], ["O", "4b", 0.0907, 0.1345, 0.389], ["O", "4b", 0.1289, 0.1679, 0.127], ["O", "4b", 0.1313, 0.3245, 0.6292], ["O", "4b", 0.1698, 0.1332, 0.8668], ["O", "4b", 0.1738, 0.3638, 0.366], ["O", "4b", 0.3675, 0.3643, 0.1685], ["O", "4b", 0.3694, 0.1337, 0.6713], ["O", "4b", 0.3801, 0.3336, 0.8805], ["O", "4b", 0.3841, 0.1567, 0.3796], ["O", "4b", 0.3907, 0.1338, 0.0884], ["O", "4b", 0.3965, 0.3587, 0.5784]], "relaxed_in": "r²SCAN", "before_relaxation": {"source": "a guess, made by putting other elements into another crystal's structure, and relaxing or resizing it with learned potentials", "space_group": "Cm", "cell": {"a": 9.676, "b": 10.261, "c": 9.673, "beta": 94.56}, "sites": [["Ca", "2a", 0, 0, 0], ["Ca", "2a", 0.2519, 0, 0.2474], ["Ca", "2a", 0.5274, 0, 0.5244], ["Ta", "2a", 0.0298, 0, 0.527], ["Ta", "2a", 0.2279, 0, 0.7259], ["Ta", "2a", 0.5293, 0, 0.0271], ["Ta", "2a", 0.7272, 0, 0.2257], ["Ta", "4b", 0.012, 0.2194, 0.7413], ["Ta", "4b", 0.0157, 0.2792, 0.2415], ["Ta", "4b", 0.2411, 0.2804, 0.0087], ["Ta", "4b", 0.245, 0.2208, 0.5149], ["O", "4b", 0.0812, 0.3592, 0.8947], ["O", "4b", 0.0925, 0.1351, 0.3878], ["O", "4b", 0.1278, 0.1671, 0.1258], ["O", "4b", 0.1329, 0.3253, 0.6303], ["O", "4b", 0.1672, 0.1339, 0.8643], ["O", "4b", 0.1715, 0.3637, 0.3651], ["O", "4b", 0.3652, 0.3638, 0.166], ["O", "4b", 0.3681, 0.1345, 0.6681], ["O", "4b", 0.379, 0.3359, 0.8792], ["O", "4b", 0.384, 0.1544, 0.379], ["O", "4b", 0.39, 0.1345, 0.0896], ["O", "4b", 0.3984, 0.3588, 0.5785]]}}, "notes_on_the_results": {"notes": ["Through their 8 O, Ca1 and Ca3 each share edges with 1 Ca and 10 Ta. Through its 8 O, Ca2 shares edges with 2 Ca and 10 Ta. Through its 4 to 6 O, each Ta shares edges with 1 to 4 Ca and 0 to 2 Ta, and corners with 6 to 8 Ta (Ta–O–Ta 96 to 150°).", "The relaxed crystal is itself among the listed phases, one built by analogy with a form of NaTa₄O₈.", "No lower state came from starting with parallel or opposed spins."]}, "run_times": {"relaxation_and_ground_state": ["The learned potential PET-MAD, first guess at the structure, which DFT may not use (39 atoms): 16 s on 4 vCPUs (AMD EPYC).", "r²SCAN single point, 17 runs: from 10 s (39 atoms, 48 k-points, light settings) to 53 s (39 atoms, 45 k-points, spin-polarised, light settings) on 16 vCPUs (AMD EPYC), summing to 8.5 min.", "r²SCAN relaxation (39 atoms, 96 k-points, 8 steps): 70 s on 16 vCPUs (AMD EPYC).", "r²SCAN single point with band energies (39 atoms, 96 k-points, bands at 161 k-points): 2.4 min on 16 vCPUs (AMD EPYC).", "r²SCAN single point with density of states (39 atoms, 45 k-points, 360-point k-mesh for the density of states): 79 s on 16 vCPUs (AMD EPYC).", "r²SCAN+SOC single point with density of states (39 atoms, 45 k-points, 360-point k-mesh for the density of states): 4.1 min on 16 vCPUs (AMD EPYC).", "Together these used 4.7 vCPU-hours."]}}